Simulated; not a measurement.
{"formula": "CrMnZn", "space_group": "Imm2", "property": "relaxed structure and formation energy", "method": {"name": "r²SCAN", "program": "dft", "known_error": "On magnetic metals in our tests, it missed measured formation enthalpies by 0.08 eV per atom and volumes by 2% on average. Its competing phases and elements may have used any of our builds. Put on one zero, their energies agreed within 0.13 meV per atom in nine of ten, but about one magnetic run in fifty ended in another state."}, "notes": ["The hull is built from a list of measured and predicted phases of these elements, in the same method. Most of those were relaxed by a learned potential and then loosely by DFT, which in a few left the potential's cell as it was.", "In our tests the cohesive energies of 22 transition metals missed by 0.4 eV per atom on average, and a compound carries its elements' errors in proportion.", "The states at the Fermi level are averaged over about 0.1 eV.", "Our list of phases has no other structure of this formula, so none was compared.", "r²SCAN puts the magnetic metals Cr, Fe and Co too low in energy beside many of their compounds, so one that has been made can seem unstable, most of all where that element is among its competing phases. In our tests, the formation energies of CoSb, Co₂P, Zr₂Co, HfCo₂, FeGe, FeSi and Cr₃Si lay about 0.1 to 0.2 eV per atom above measured ones, but those of Pt's alloys with Cr or Fe (CrPt₃, FePt, FePt₃ and Fe₃Pt) lay about as far below.", "r²SCAN can give a metal moments that are too large, or that the real one lacks, and can choose the wrong order.", "r²SCAN's large moments on Cr or Mn made several metals' volumes over 5% too large in our tests."], "values": {"formation_energy_eV_per_atom": -0.079, "energy_above_hull_meV_per_atom": 0, "cohesive_energy_eV_per_atom": 2.81, "band_gap_eV": 0.0, "states_at_fermi_level_per_eV_per_atom": 0.29, "unenhanced_sommerfeld_coefficient_mJ_per_K2_per_mol_of_atoms": 0.68, "density_g_per_cm3": 6.7, "volume_Å3_per_atom": 14.24, "magnetic_order": "ferrimagnetic", "kind_of_order_is_decided_in_this_method": true, "net_moment_μB_per_formula_unit": 0.28, "dimensions_of_bonding": 3, "is_polar": true, "nearest_neighbours_Å": {"Cr–Mn": 2.63, "Mn–Zn": 2.68}, "neighbours": {"Cr": "5 Mn (4 at 2.63 and 1 at 2.84 Å), 5 Zn (4 at 2.68 and 1 at 2.73 Å) and 2 Cr at 3.05 Å", "Mn": "5 Cr (4 at 2.63 and 1 at 2.84 Å), 5 Zn (4 at 2.68 and 1 at 2.75 Å) and 2 Mn at 3.05 Å", "Zn": "5 Mn (4 at 2.68 and 1 at 2.75 Å), 5 Cr (4 at 2.68 and 1 at 2.73 Å) and 2 Zn at 3.05 Å"}, "lowest_mixture_of_other_formulas": [{"formula": "Mn2Zn", "space_group": "I4/mmm", "share_of_atoms": 0.5, "formation_energy_eV_per_atom": -0.093, "structure_is_from": "our own calculations"}, {"formula": "CrZn2", "space_group": "P6_3/mmc", "share_of_atoms": 0.25, "formation_energy_eV_per_atom": -0.114, "structure_is_by_analogy": true}, {"formula": "Cr", "share_of_atoms": 0.25}], "energy_above_that_mixture_meV_per_atom": -3}, "structure": {"cell": {"a": 3.05, "b": 3.366, "c": 8.322}, "sites": [["Cr", "2a", 0, 0, 0], ["Mn", "2a", 0, 0, 0.3415], ["Zn", "2a", 0, 0, 0.6714]], "relaxed_in": "r²SCAN", "before_relaxation": {"source": "a calculated one from the Alexandria database", "space_group": "Imm2", "cell": {"a": 2.951, "b": 3.299, "c": 8.274}, "sites": [["Cr", "2a", 0, 0, 0], ["Mn", "2a", 0, 0, 0.3547], ["Zn", "2a", 0, 0, 0.6783]]}}, "notes_on_the_results": {"notes": ["DFT reaches this structure both by itself and after a learned potential has taken the relaxation's first steps. No distortion of lower symmetry was looked for, except any that an order of spins or orbitals brings, so the crystal may be unstable against one.", "The formation energy is relative to antiferromagnetic bcc Cr, antiferromagnetic δ-Mn (lower in r²SCAN than its usual form) and hcp Zn.", "Its electrons could fill whole bands, but these overlap the next by at least 1.93 eV."]}, "run_times": {"relaxation_and_ground_state": ["The learned potential PET-OMat, first guess at the structure, which DFT may not use (3 atoms): 9 s on 4 vCPUs (AMD EPYC).", "r²SCAN single point, 2 runs (3 atoms, spin-polarised): 52 s (200 k-points) and 59 s (240 k-points) on 4 vCPUs (Intel Xeon).", "r²SCAN relaxation, 3 runs (3 atoms, spin-polarised): from 32 s (864 k-points, 6 steps) to 46 s (972 k-points, 9 steps) on 4 vCPUs (Intel Xeon), summing to 1.9 min.", "r²SCAN relaxation, 5 runs (spin-polarised): from 16 s (3 atoms, 5,400 k-points, 5 steps) to 35 s (6 atoms, 432 k-points, 10 steps) on 16 vCPUs, summing to 1.9 min.", "r²SCAN single point, 13 runs (spin-polarised, light settings): from 13 s (3 atoms, 864 k-points) to 41 s (6 atoms, 480 k-points) on 4 vCPUs (Intel Xeon), summing to 4.5 min.", "r²SCAN single point, 2 runs (spin-polarised): 15 s (12 atoms, 256 k-points, light settings) and 19 s (6 atoms, 972 k-points) on 16 vCPUs.", "r²SCAN single point with band energies (3 atoms, 5,400 k-points, bands at 766 k-points, spin-polarised): 15 s on 16 vCPUs (AMD EPYC).", "Together these used 76 vCPU-minutes."]}}